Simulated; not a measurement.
{"formula": "Zr3NbFe4", "space_group": "P4/mmm", "property": "Bader charges", "method": {"name": "r²SCAN, with Bader's analysis of the density", "program": "our DFT code", "known_error": "In our tests on over 100 crystals, our DFT code's and VASP's mean charges of an element differed by 0.01 e in the median, and by about 0.3 e at most, in perchlorates, where our DFT code's match a calculation with all the electrons."}, "notes": ["Sites are numbered by element in the order of the structure's list, and are given only where an element's atoms differ by 0.05 e or more.", "A Bader charge is not an oxidation state: in a salt it's usually smaller, and in an alloy it also counts how the atoms share the space.", "Our own script averages the atoms' charges, and gives any maximum of the density on a bond between two like atoms of a non-metal or metalloid to those atoms.", "Electrons between the atoms, as in an electride, count as an atom's unless the density has a maximum there.", "The remaining notes are on the crystal's structure and ground state.", "r²SCAN puts the magnetic metals Cr, Fe and Co too low in energy beside many of their compounds, so one that has been made can seem unstable, most of all where that element is among its competing phases.", "r²SCAN can give a metal moments that are too large, or that the real one lacks, and can choose the wrong order."], "caution": "The crystal's structure or ground state is in some doubt; see the notes after the results.", "values": {"mean_charges_e": {"Zr": 1.23, "Nb": 0.75, "Fe": -1.11}, "charges_of_unlike_sites_e": {"Fe1": -1.25, "Fe2": -0.96}, "mean_basin_volumes_Å3": {"Zr": 14.3, "Nb": 15.1, "Fe": 17.0}}, "structure": {"cell": {"a": 3.14, "c": 12.765}, "sites": [["Zr", "1a", 0, 0, 0], ["Zr", "2g", 0, 0, 0.2517], ["Nb", "1b", 0, 0, 0.5], ["Fe", "2h", 0.5, 0.5, 0.127], ["Fe", "2h", 0.5, 0.5, 0.3853]], "relaxed_in": "r²SCAN", "starting_structure": "a guess, made by putting other elements into a known structure and scaling its cell"}, "ground_state": {"method": "r²SCAN", "program": "our DFT code", "energy_above_hull_meV_per_atom": 142, "magnetic_order": "antiferromagnetic", "kind_of_order_is_decided_in_this_method": false}, "notes_on_the_results": {"notes": ["The remaining notes are on the crystal's structure and ground state.", "The magnetic order is undecided, since the lowest states are too close to rank with confidence.", "In its magnetic order, a distortion strains the crystal by up to 1.0%, which is averaged out in the structure that is given."]}, "run_times": {"this_property": ["Our DFT code, r²SCAN single point with Bader charges (16 atoms, 384 k-points, spin-polarised): 47 s on 16 vCPUs (AMD EPYC)."]}}